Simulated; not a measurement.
{"formula": "Cd3TeS2", "space_group": "Fdd2", "property": "point defect", "of": {"defect": "S on Cd's site", "site": ["Cd", "16b", 0.0182, 0.0783, 0.511]}, "method": {"name": "r²SCAN+rVV10 supercell at one k-point, searched from several starting structures in PBEsol, corrected for its size, and set against HSE06's band edges", "program": "VASP 6.6.1, with our DFT code for the band edges and the permittivity, and pydefect 0.10.1 for the correction"}, "notes": ["Charges from +4 to −2 were calculated, in a supercell of 72 atoms whose images lie 12.1 Å apart. There, at one mean-value k-point, away from Γ, VASP relaxed 32 defect structures with PBEsol, and then, with r²SCAN+rVV10, the best at each charge that the defect held. A relaxation stops, often at its first step in the second functional, once it is predicted to gain under 4 meV more in the first or 8 meV in the second, and that gain is counted. One that runs out of steps may have up to 50 meV left. The size correction (after Kumagai and Oba) uses a static permittivity of 9.8 to 9.9 by axis. Of three sites it is on the one that is lowest at a charge of +4, by 0.37 and 0.64 eV in PBEsol. Its other charges were started only there, and on another site its levels may differ.", "The remaining notes are on the crystal's structure and ground state.", "Without spin–orbit coupling, a narrow gap in r²SCAN+rVV10 of a compound of Sb, Te, Hg or Tl can be too wide as well as too narrow."], "caution": "Some of these results are doubtful; see the notes after them.", "values": {"host_band_gap_eV": 1.67, "stable_charges": [2, 1, 0, -1, -2], "further_charges_may_be_stable": true, "transition_levels": [{"charges": "+2/+1", "above_valence_band_eV": 0.12, "below_conduction_band_eV": 1.55}, {"charges": "+1/0", "above_valence_band_eV": 0.22, "below_conduction_band_eV": 1.45}, {"charges": "0/-1", "above_valence_band_eV": 1.21, "below_conduction_band_eV": 0.46}, {"charges": "-1/-2", "above_valence_band_eV": 1.51, "below_conduction_band_eV": 0.16}], "formation_energy_with_fermi_level_at_valence_band_top_eV": {"+2": 2.08, "+1": 2.2, "0": 2.42, "-1": 3.63, "-2": 5.15}, "formation_energy_with_fermi_level_in_mid_gap_eV": 2.42, "growth_for_these_energies": {"favours_the_defect": "most", "chemical_potentials_from_elements_at_0_K_eV": {"S": -0.54, "Cd": -1.03}, "in_equilibrium_with": ["the phases into which the crystal would decompose, in its place", "elemental Te", "solid CdS from the Materials Project", "solid CdTe from the Materials Project"]}, "opposite_growth": {"chemical_potentials_from_elements_at_0_K_eV": {"S": -1.57, "Cd": 0.0}, "in_equilibrium_with": ["the phases into which the crystal would decompose, in its place", "elemental Cd", "solid CdS from the Materials Project"], "adds_to_formation_energy_eV": 2.07}, "unpaired_electrons": {"+2": 0, "+1": 1, "0": 0, "-1": 1, "-2": 0}, "capture_of_a_carrier": {"charge_before": -1, "captures": "hole", "zero_phonon_line_eV": 1.21, "relaxation_energy_eV": 0.65, "mean_phonon_energy_meV": 11, "huang_rhys_factor": 59.0, "classical_barrier_to_nonradiative_capture_eV": 0.12, "emission_peak_if_radiative_eV": 0.56, "emission_width_at_300_K_eV": 0.44}}, "structure": {"cell": {"a": 8.579, "b": 25.74, "c": 12.114}, "sites": [["Cd", "16b", 0.0005, 0.2406, 0], ["Cd", "16b", 0.0184, 0.4186, 0.5164], ["Cd", "16b", 0.0182, 0.0783, 0.511], ["Te", "16b", 0.0017, 0.3295, 0.1331], ["S", "8a", 0, 0, 0.1355], ["S", "8a", 0, 0, 0.6361], ["S", "16b", 0.0006, 0.164, 0.1334]], "relaxed_in": "r²SCAN+rVV10", "starting_structure": "a calculated one from the Alexandria database"}, "ground_state": {"method": "r²SCAN+rVV10", "program": "our DFT code", "energy_above_hull_meV_per_atom": 23, "magnetic_order": "none"}, "notes_on_the_results": {"notes": ["Aligned by the mean electrostatic potential, HSE06's valence-band top lies 0.28 eV below r²SCAN+rVV10's, and its conduction-band bottom 0.23 eV above r²SCAN+rVV10's, whose gap is 1.17 eV with the supercell's settings. These values leave out spin–orbit coupling, which narrows the ground state's gap by 0.10 eV. Unless it is said below, a deep level stays put while those edges move, so its depth changes by that edge's shift.", "At a charge of +2, it has 1 S at 2.12 Å and 2 Te at 2.60 to 2.65 Å, where Cd had 2 S at 2.53 Å and 2 Te at 2.79 Å (of which 1 S is now 2.84 Å away), and lies 0.3 Å off the site. At a charge of +1, with one unpaired electron and 67% of the atoms' spin on two S and one Te, it has 1 S at 2.13 Å and 2 Te at 2.64 to 2.75 Å, where Cd had 2 S at 2.53 Å and 2 Te at 2.79 Å (of which 1 S is now 3.08 Å away), and lies 0.6 Å off the site. At a charge of 0, it has 2 Te at 2.51 to 2.59 Å and 1 S at 2.56 Å, where Cd had 2 S at 2.53 Å and 2 Te at 2.79 Å (of which 1 S is now 3.39 Å away), and lies 1.0 Å off the site. At a charge of −1, with one unpaired electron and 66% of the atoms' spin on one S and one Te, it has 1 S at 2.08 Å, where Cd had 2 S at 2.53 Å and 2 Te at 2.79 Å (of which 2 Te are now 3.15 to 3.23 Å away and 1 S is now 3.73 Å away), and lies 1.7 Å off the site, and one S atom has moved 1.0 Å away from the defect's site. At a charge of −2, it has 1 S at 2.09 Å and 1 Cd at 2.48 Å, where Cd had 2 S at 2.53 Å and 2 Te at 2.79 Å (of which 2 Te are now 3.25 to 3.53 Å away and 1 S is now 3.92 Å away), and lies 2.0 Å off the site, and one S atom has moved 1.1 Å away from the defect's site.", "These energies put the crystal 23 meV per atom above its competing phases of other formulas, which is within the functional's error, so it is taken as level with them, which narrows the chemical potentials' range or fixes them.", "At a charge of −1 the defect can capture a hole from the valence-band top, which frees 1.21 eV. The atoms then move, by 13.6 amu^½ Å in mass-weighted distance, and give 0.65 eV to phonons, so the emission peaks at 0.56 eV. Of that relaxation, 0.08 eV is the correction for the cell's size, mostly for the ions' polarisation beyond it. The motion and its forces are only those within the cell. By the forces that set off that motion, the phonons' mean energy is 11 meV, and so the Huang–Rhys factor is 59. That makes the band 0.20 eV wide at half its height in the cold, and 0.44 eV at 300 K. The two states' parabolas cross 0.12 eV up, which is the classical barrier to capture without light. Any error in HSE06's gap passes into these energies. Stiff modes rule the phonons' mean energy, so the Huang–Rhys factor is a lower bound. In our tests in GaN, this method's emission peaks were 0.15 to 0.9 eV too low.", "That near the valence-band top, and at so high a charge, (+2/+1) may not lie in the gap at all, given the error of the correction for the cell's size. That near the conduction-band bottom, and at so high a charge, (−1/−2) may not lie in the gap at all, given the error of the correction for the cell's size.", "A separate search, for the crystal's doping limits, found this defect lower, with a formation energy at the valence-band top of 2.00 eV at a charge of +1, though perhaps on another site. So a stable charge or a level may be missing or wrong here.", "The level (+2/+1) lies inside r²SCAN's own valence band, and would leave the gap if it moved with that edge to HSE06's. The level (+1/0) lies inside r²SCAN's own valence band, and would leave the gap if it moved with that edge to HSE06's. The level (−1/−2) lies inside r²SCAN's own conduction band, and would leave the gap if it moved with that edge to HSE06's. The charge +1 is stable by only 0.05 eV, which is within this method's error, so it may not be stable at all. At a charge of −2 it has moved so far that it is really an interstitial beside a vacancy. Only the nearest neighbours are listed, so longer bonds may be left out."], "on_the_method": {"known_error": "This sort of defect wasn't checked systematically, but donors' levels deeper than 0.1 eV were 0.4 eV from measured ones on average, and anion vacancies' 0.6 eV; formation energies were 0.5 eV off for Schottky and Frenkel pairs, nearly all in halides, and a like calculation of neutral oxygen vacancies was 0.8 eV off."}}, "run_times": {"this_property": ["Our DFT code, r²SCAN single point (24 atoms, 15 k-points): 34 s on 4 vCPUs (AMD EPYC).", "Our DFT code, r²SCAN single point (24 atoms, 75 k-points): 25 s on 16 vCPUs (AMD EPYC).", "Our DFT code, r²SCAN single point with band energies (24 atoms, 15 k-points, bands at 33 k-points): 31 s on 16 vCPUs (AMD EPYC).", "Our DFT code, r²SCAN single point with band energies (24 atoms, 15 k-points, bands at 4 k-points): 37 s on 4 vCPUs (AMD EPYC).", "Our DFT code, HSE06 single point (24 atoms, 32 k-points): 5.4 min on 32 vCPUs (AMD EPYC).", "Our DFT code, r²SCAN single point with band energies (24 atoms, 32 k-points, bands at 4 k-points): 42 s on 4 vCPUs (AMD EPYC).", "Our DFT code, r²SCAN DFPT Γ-point phonons, permittivity and Born charges with their ground state (24 atoms, 48 k-points, further k-points of its own for the field's response): 7.0 min on 16 vCPUs (AMD EPYC).", "pydefect, finite-size charge corrections, 30 runs: 2 to 3 s each on 4 vCPUs (Intel Xeon), summing to 62 s.", "Its runs, timed or not, include those on the perfect crystal, and any on an element, but not those behind its hull of competing phases."]}}